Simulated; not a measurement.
{"formula": "CaTeSe2", "space_group": "P4/mmm", "property": "electric field gradients and quadrupole couplings", "method": {"name": "r²SCAN+rVV10", "program": "our DFT code", "known_error": "In our tests on 74 crystals, 83 quadrupole couplings of various elements lay typically 10% from the measured ones, and within 25% four times in five, though small ones can be far off."}, "notes": ["The gradients are for atoms at rest. Vzz is the tensor's principal value of largest size. A coupling is the size of eQVzz/h, for the isotope's tabulated quadrupole moment Q (Stone, IAEA, INDC(NDS)-0833, 2021). A site's number counts its element's sites in the structure's order.", "Spin–orbit coupling is left out, which can move the gradients at and beside Te. In our tests it moved some heavy elements' by next to nothing, and Bi's in Bi₂Se₃ by over half."], "caution": "Some of these results are doubtful; see the notes after them.", "values": {"sites": {"Ca": {"Vzz_1e21_V_per_m2": 0.53, "asymmetry": 0.0, "Vzz_axis": "along c (towards a neighbouring Se)", "isotope": "43Ca", "quadrupole_coupling_size_MHz": 0.519, "highest_NQR_line_MHz": 0.111}, "Te": {"Vzz_1e21_V_per_m2": null}, "Se1": {"Vzz_1e21_V_per_m2": -32.0, "asymmetry": 0.0}, "Se2": {"Vzz_1e21_V_per_m2": 30.4, "asymmetry": 0.0}}}, "structure": {"cell": {"a": 4.212, "c": 6.015}, "sites": [["Ca", "1a", 0, 0, 0], ["Te", "1d", 0.5, 0.5, 0.5], ["Se", "1b", 0, 0, 0.5], ["Se", "1c", 0.5, 0.5, 0]], "relaxed_in": "r²SCAN+rVV10", "starting_structure": "a calculated one from the Alexandria database"}, "ground_state": {"method": "r²SCAN+rVV10", "program": "our DFT code", "energy_above_hull_meV_per_atom": 99, "magnetic_order": "none"}, "repeats": [{"of": "a calculation of field gradients", "report": ["Where the record gives no value, any figure that this repeat has for it isn't a value either.", "Electric field gradients at Ca, by VASP in r²SCAN+rVV10, for the crystal at rest. Vzz is the tensor's principal value of largest size, in 10²¹ V/m², and η its asymmetry. C_Q is the size of eQVzz/h, for ⁴³Ca, which has spin 7/2 and Q = −40.8 mb. Every atom is held where it was in our DFT code's calculation of the field gradients.", "Ca: Vzz = +0.51 along c (towards a neighbouring Se) and η = 0, so ⁴³Ca has C_Q = 0.507 MHz and its highest NQR line at 0.109 MHz.", "Vzz at other sites: Te +0.23, Se1 −30.9, Se2 +29.3. Vzz at Te is unsure, since it changes much with the k-points.", "Spin–orbit coupling is left out, which can move the gradients at and beside Te.", "In our tests in r²SCAN, gradients of under 10²¹ V/m² differed between the two codes by 0.09 × 10²¹ or more at one site in ten.", "The number of sites follows from the structure, which the repeat holds, so it isn't checked."]}], "notes_on_the_results": {"notes": ["In 10²¹ V/m², Vzz comes out as +0.19 (asymmetry 0.00) at Te. That isn't given as a value, since it changes much with the k-points.", "At Se1 and Se2, a coarser mesh of k-points may change the gradient by up to a quarter, or by 0.04 × 10²¹ V/m² where it is small."]}, "run_times": {"this_property": ["Our DFT code, r²SCAN+rVV10 single point with electric field gradients, 2 runs (4 atoms): 11 s (3,528 k-points) and 15 s (9,386 k-points) on 16 vCPUs (Intel Xeon)."]}}